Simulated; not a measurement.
{"material": "amorphous SiO₂/largely crystalline HfO₂ with an oxide layer of 75% Mg and 25% Ba", "family": "dipole layers between amorphous silica and largely crystalline hafnia", "design": {"dopant": "Mg", "codopant": "Ba", "share": 25}, "added_cations_1e14_per_cm2": {"Ba": 1.81, "Mg": 5.44}, "method": "Learned potentials made this structure. NEP89 quenched the two films, and PET-MAD relaxed them, and then, with every mass set to 25 u, melted the middle of the stack at 5000 K, held it at 3200 K for 4.5 ps, cooled it to 1400 K in 9 ps and then to 100 K, and relaxed it. r²SCAN at 500 eV (PAW, Γ point, dipole correction) then relaxed it for up to 12 steps, towards 0.12 eV/Å. Atoms tagged 0 stayed where the potentials put them, and those tagged 2 moved as one body. The undoped stacks' and crystalline oxides' values were calculated beforehand in the DFT code, with the same PAW files. A threshold shift is the vacuum step of a blank, which is the same stack with a layer of HfO₂, less this stack's.", "check_against_measurements": "This method missed its check: for six elements, differences between mean shifts were 0.32 V off, where 0.25 was allowed and predicting no change gives 0.44. That supports a large change's direction, and not its size. The other quantities are unchecked. No measured shift was compared for Ba.", "limits": "There is no silicon channel, gate metal or fixed charge, and the layer was put at the interface by hand. The potentials have no explicit long-range electrostatics. PET-MAD's energies favour large dipoles more than r²SCAN's do, so it probably exaggerates differences between layers. The slab's free faces can set its gap. The melt's height is fixed by an assumed volume for each oxide, which the added thickness mostly repeats.", "note": "This is one small glass. Its step scatters from glass to glass by 0.6 to 1.2 V, depending on the layer, so only the mean of many is a prediction. A state's shares are as the DFT code divides it among the atoms, and another division would give other shares.", "zero_of_the_shifts": "The blank only adds HfO₂ to HfO₂, which should shift nothing, yet its vacuum step lies 0.26 ± 0.05 V from that of the stack with no layer, for an unknown cause. So the zero of these shifts is unsure by about that much, and those from the blank were mostly more negative than the measured ones.", "threshold_shift_of_all_cells_V": {"mean": -0.705, "standard_error": 0.079, "cells": 128, "mean_from_the_stack_with_no_layer": -0.441}, "r2SCAN": {"vacuum_step_hafnia_less_silica_eV": -1.902, "slab_gap_eV": 3.767, "highest_filled_state_shares": {"O": 0.93, "Si": 0.04, "Hf": 0.0, "Mg": 0.0, "Ba": 0.03}, "lowest_empty_state_shares": {"O": 0.48, "Si": 0.01, "Hf": 0.46, "Mg": 0.01, "Ba": 0.05}, "threshold_shift_V": 0.077, "largest_force_left_eV_per_angstrom": 0.098, "dopants": {"Ba": {"effective_coordination_number": 4.11, "oxygen_bond_angstrom": 2.609, "share_of_its_oxygens_on_Si": 0.38, "share_of_its_oxygens_on_Hf": 0.62}, "Mg": {"effective_coordination_number": 4.08, "oxygen_bond_angstrom": 1.988, "share_of_its_oxygens_on_Si": 0.44, "share_of_its_oxygens_on_Hf": 0.67}}, "Si_O_Si_bridges": 43, "oxygens_on_one_Si": 10, "O_O_bonds": 0}, "structure_from_the_learned_potentials": {"cell_angstrom": [10.5, 10.5, 28.0], "elements": "O Si O O O O O O Si Si O O O Si O O O Si O O Si O O O Si Si O Si Si Si Si O O O O O O Si Si O Si O Si O O O O O Si Si O O O Si O O O Si O O Si O Si O O Si Si O O O O O Hf O O O Hf O O O O O O O O O Hf O Hf O O O O O O O Hf O O O O O Hf O Hf O O O Hf O Hf Hf Hf O O O Hf O Hf Hf O O O Hf Hf O Hf O Hf O O Hf O O O Hf O Hf Hf Hf O Hf O O Mg Mg Ba Mg O Mg O Mg O O O O O Ba O Mg", "tags": "1100001100011111010100011011000110001000100101011100010010010101011010002121112222112222121221221112211112122222121211112112212221221111121221111111111111111111", "positions_angstrom": [[9.773, 2.888, 11.993], [0.911, 0.971, 9.135], [7.84, 9.416, 5.51], [8.157, 5.403, 7.3], [1.144, 0.239, 5.757], [3.814, 4.537, 5.498], [6.584, 8.679, 10.029], [6.58, 0.927, 9.651], [5.002, 1.686, 6.032], [2.759, 5.348, 6.46], [5.724, 2.92, 5.287], [1.838, 10.408, 10.028], [4.376, 10.022, 9.773], [3.25, 10.496, 10.85], [7.324, 3.639, 11.586], [7.41, 6.764, 11.556], [7.448, 3.324, 8.808], [8.887, 4.101, 11.363], [1.737, 1.59, 7.879], [6.989, 0.2, 15.391], [8.158, 5.497, 5.672], [0.932, 2.723, 5.559], [3.029, 6.828, 5.879], [9.225, 4.651, 9.862], [7.983, 6.149, 12.976], [9.995, 9.21, 8.563], [9.804, 8.66, 10.034], [0.863, 2.424, 11.81], [6.322, 9.556, 6.076], [4.019, 7.942, 6.494], [8.679, 4.283, 8.35], [5.48, 6.068, 9.805], [9.236, 5.258, 12.457], [1.177, 5.092, 6.359], [6.14, 9.698, 7.694], [0.122, 8.522, 5.514], [3.07, 5.704, 14.974], [4.744, 5.787, 8.356], [5.435, 4.437, 5.741], [9.903, 0.354, 8.612], [6.352, 3.676, 12.91], [5.652, 0.36, 5.416], [0.051, 3.935, 6.137], [4.754, 3.824, 12.796], [9.838, 3.474, 7.532], [4.992, 3.203, 9.78], [8.956, 8.503, 7.55], [3.421, 1.381, 11.617], [6.139, 0.724, 14.127], [6.096, 2.407, 8.98], [4.578, 7.365, 7.931], [5.369, 8.294, 5.662], [9.338, 4.465, 5.183], [6.115, 7.267, 10.725], [8.583, 6.984, 5.272], [2.973, 9.179, 6.404], [0.802, 2.185, 10.195], [1.333, 9.26, 6.361], [5.412, 1.902, 7.578], [1.957, 3.578, 12.182], [9.041, 8.372, 5.928], [3.434, 9.544, 12.244], [1.845, 1.586, 6.259], [8.529, 7.331, 13.886], [5.596, 4.886, 7.303], [4.85, 8.964, 12.848], [5.916, 9.986, 9.257], [3.397, 1.702, 5.85], [6.684, 2.22, 13.683], [3.217, 5.222, 8.043], [0.969, 8.95, 7.917], [6.674, 5.241, 5.042], [6.358, 7.82, 22.531], [8.594, 7.717, 17.337], [10.314, 6.081, 22.905], [6.201, 6.277, 18.924], [7.965, 9.877, 17.115], [9.072, 1.192, 17.182], [2.256, 9.577, 22.952], [5.06, 9.569, 22.901], [2.574, 4.322, 21.128], [10.355, 4.333, 20.941], [3.944, 9.519, 19.348], [9.128, 6.01, 19.27], [2.256, 6.072, 22.946], [7.83, 0.823, 21.14], [6.356, 0.82, 22.528], [7.502, 9.574, 22.958], [0.081, 4.38, 18.704], [10.361, 0.824, 20.944], [6.898, 5.074, 13.64], [10.306, 2.584, 22.895], [2.58, 0.822, 21.137], [1.114, 6.124, 18.684], [5.111, 7.814, 20.943], [7.833, 7.827, 21.147], [4.152, 9.663, 15.949], [6.128, 10.083, 12.856], [6.442, 3.95, 17.822], [5.104, 4.319, 20.935], [2.25, 2.576, 22.947], [3.762, 7.633, 16.92], [4.932, 0.694, 18.813], [5.852, 9.235, 17.55], [2.456, 2.55, 17.019], [10.363, 7.838, 20.952], [4.786, 8.41, 14.376], [7.827, 4.328, 21.135], [3.694, 6.071, 21.418], [7.497, 2.574, 22.946], [8.945, 6.077, 21.431], [1.106, 4.326, 22.524], [2.205, 6.007, 16.763], [5.109, 0.816, 20.94], [9.514, 9.6, 15.797], [5.059, 6.065, 22.897], [4.848, 7.788, 18.711], [1.059, 1.056, 16.88], [10.314, 7.757, 18.65], [7.595, 5.875, 17.581], [5.055, 2.572, 22.894], [8.999, 9.694, 19.067], [0.68, 7.426, 16.517], [1.112, 7.827, 22.535], [1.107, 0.826, 22.529], [3.732, 6.152, 19.31], [3.696, 9.573, 21.423], [7.502, 6.07, 22.956], [8.94, 2.577, 21.421], [3.563, 4.363, 17.326], [10.312, 9.585, 22.915], [3.691, 2.573, 21.417], [6.484, 6.3, 16.113], [1.202, 2.616, 18.838], [6.792, 1.001, 18.296], [7.904, 2.618, 17.945], [3.861, 0.889, 17.14], [6.352, 4.321, 22.523], [0.089, 0.804, 18.684], [8.949, 9.577, 21.435], [2.581, 7.825, 21.14], [4.824, 4.489, 18.841], [0.942, 9.454, 18.43], [8.981, 4.263, 17.259], [9.472, 7.693, 15.502], [0.946, 9.568, 16.376], [10.145, 2.224, 14.926], [3.005, 4.07, 13.864], [2.416, 9.806, 15.179], [4.828, 6.604, 15.228], [0.896, 1.163, 12.842], [2.705, 0.848, 13.712], [2.427, 2.554, 15.011], [5.089, 7.667, 11.911], [1.077, 4.26, 16.808], [4.575, 0.662, 14.521], [4.142, 2.546, 19.254], [8.895, 9.509, 11.964], [9.188, 2.625, 19.375], [3.751, 3.196, 11.182]]}, "structure_after_r2SCAN": {"cell_angstrom": [10.5, 10.5, 28.0], "elements": "O Si O O O O O O Si Si O O O Si O O O Si O O Si O O O Si Si O Si Si Si Si O O O O O O Si Si O Si O Si O O O O O Si Si O O O Si O O O Si O O Si O Si O O Si Si O O O O O Hf O O O Hf O O O O O O O O O Hf O Hf O O O O O O O Hf O O O O O Hf O Hf O O O Hf O Hf Hf Hf O O O Hf O Hf Hf O O O Hf Hf O Hf O Hf O O Hf O O O Hf O Hf Hf Hf O Hf O O Mg Mg Ba Mg O Mg O Mg O O O O O Ba O Mg", "tags": "1100001100011111010100011011000110001000100101011100010010010101011010002121112222112222121221221112211112122222121211112112212221221111121221111111111111111111", "positions_angstrom": [[9.541, 3.059, 11.832], [0.822, 1.053, 9.089], [7.84, 9.416, 5.51], [8.157, 5.403, 7.3], [1.144, 0.239, 5.757], [3.814, 4.537, 5.498], [6.401, 8.788, 10.039], [6.551, 0.98, 9.658], [5.002, 1.686, 6.032], [2.759, 5.348, 6.46], [5.724, 2.92, 5.287], [1.686, 10.508, 10.0], [4.249, 10.243, 9.599], [3.128, 10.648, 10.716], [7.127, 3.945, 11.435], [7.334, 6.848, 11.41], [7.448, 3.324, 8.808], [8.709, 4.33, 11.282], [1.737, 1.59, 7.879], [6.52, 0.468, 15.138], [8.158, 5.497, 5.672], [0.932, 2.723, 5.559], [3.029, 6.828, 5.879], [9.163, 4.836, 9.809], [7.816, 6.323, 12.883], [9.995, 9.21, 8.563], [9.764, 8.681, 10.032], [0.629, 2.62, 11.633], [6.322, 9.556, 6.076], [4.019, 7.942, 6.494], [8.679, 4.283, 8.35], [5.384, 6.098, 9.83], [9.095, 5.403, 12.459], [1.177, 5.092, 6.359], [6.14, 9.698, 7.694], [0.122, 8.522, 5.514], [2.54, 6.13, 14.676], [4.744, 5.787, 8.356], [5.435, 4.437, 5.741], [9.903, 0.354, 8.612], [6.111, 3.959, 12.724], [5.652, 0.36, 5.416], [0.051, 3.935, 6.137], [4.518, 4.157, 12.607], [9.838, 3.474, 7.532], [4.949, 3.265, 9.732], [8.956, 8.503, 7.55], [3.245, 1.535, 11.498], [5.782, 1.002, 13.818], [6.071, 2.45, 8.973], [4.578, 7.365, 7.931], [5.369, 8.294, 5.662], [9.338, 4.465, 5.183], [5.99, 7.348, 10.688], [8.583, 6.984, 5.272], [2.973, 9.179, 6.404], [0.616, 2.331, 10.041], [1.333, 9.26, 6.361], [5.412, 1.902, 7.578], [1.737, 3.766, 11.968], [9.041, 8.372, 5.928], [3.266, 9.592, 11.972], [1.845, 1.586, 6.259], [8.271, 7.587, 13.71], [5.596, 4.886, 7.303], [4.659, 9.135, 12.654], [5.817, 10.089, 9.212], [3.397, 1.702, 5.85], [6.406, 2.47, 13.43], [3.217, 5.222, 8.043], [0.969, 8.95, 7.917], [6.674, 5.241, 5.042], [5.716, 8.303, 22.163], [8.083, 8.166, 17.033], [9.673, 6.564, 22.536], [5.636, 6.749, 18.588], [7.51, 10.303, 16.813], [8.615, 1.639, 16.827], [1.614, 10.06, 22.584], [4.419, 10.052, 22.533], [1.933, 4.805, 20.76], [9.714, 4.816, 20.573], [3.354, 10.005, 18.987], [8.544, 6.472, 18.931], [1.615, 6.555, 22.578], [7.189, 1.306, 20.772], [5.715, 1.303, 22.16], [6.861, 10.057, 22.589], [-0.498, 4.834, 18.365], [9.72, 1.307, 20.576], [6.74, 5.252, 13.554], [9.665, 3.068, 22.527], [1.939, 1.305, 20.768], [0.544, 6.563, 18.402], [4.47, 8.297, 20.575], [7.192, 8.31, 20.779], [3.776, 10.075, 15.665], [5.855, 10.319, 12.614], [5.94, 4.421, 17.539], [4.462, 4.802, 20.567], [1.609, 3.059, 22.578], [3.269, 8.062, 16.605], [4.438, 1.137, 18.465], [5.327, 9.707, 17.32], [2.034, 2.987, 16.819], [9.722, 8.321, 20.584], [4.467, 8.774, 14.21], [7.186, 4.811, 20.766], [3.053, 6.554, 21.05], [6.856, 3.057, 22.578], [8.304, 6.56, 21.063], [0.465, 4.809, 22.156], [1.708, 6.44, 16.483], [4.468, 1.299, 20.572], [9.09, 10.035, 15.537], [4.418, 6.548, 22.528], [4.286, 8.256, 18.403], [0.636, 1.512, 16.631], [9.794, 8.213, 18.348], [7.055, 6.324, 17.253], [4.414, 3.055, 22.525], [8.437, 10.169, 18.765], [0.245, 7.904, 16.275], [0.471, 8.31, 22.166], [0.466, 1.309, 22.161], [3.137, 6.613, 18.934], [3.055, 10.056, 21.055], [6.861, 6.553, 22.587], [8.299, 3.06, 21.053], [3.103, 4.842, 16.955], [9.671, 10.068, 22.547], [3.05, 3.056, 21.049], [5.961, 6.727, 15.786], [0.628, 3.095, 18.574], [6.287, 1.486, 17.92], [7.39, 3.074, 17.471], [3.429, 1.352, 16.784], [5.711, 4.804, 22.155], [-0.453, 1.282, 18.366], [8.308, 10.06, 21.067], [1.94, 8.308, 20.771], [4.304, 4.974, 18.497], [0.39, 9.921, 18.177], [8.466, 4.747, 16.855], [9.077, 8.139, 15.293], [0.529, 10.037, 16.105], [9.846, 2.803, 14.66], [2.685, 4.453, 13.625], [2.032, 10.213, 14.928], [4.278, 7.005, 14.995], [0.624, 1.391, 12.686], [2.373, 1.252, 13.549], [2.066, 2.988, 14.805], [5.01, 7.726, 11.927], [0.586, 4.694, 16.523], [4.221, 1.021, 14.196], [3.532, 3.008, 18.84], [8.726, 9.732, 11.806], [8.55, 3.12, 18.992], [3.575, 3.353, 11.021]]}, "run_times": ["melt and quench of 2 cells with the learned potential PET-MAD, 64 runs (160 atoms): 1,922 to 4,741 s each on 4 vCPUs (AMD EPYC, Intel Xeon).", "r²SCAN relaxation, 128 runs (160 atoms): 96 to 1,049 s each on 16 vCPUs (AMD EPYC, Intel Xeon).", "HSE06 single point, 4 runs (160 atoms): 416 to 700 s each on 16 vCPUs (AMD EPYC, Intel Xeon)."]}